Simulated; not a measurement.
{"formula": "GdMo2Al4", "space_group": "I4/mmm", "property": "relaxed structure and formation energy", "method": {"name": "r²SCAN", "program": "dft", "known_error": "On alloys and other crystals with few anions or none in our tests, it missed measured formation enthalpies by 0.05 eV per atom and volumes by 1.5% on average. Its competing phases and elements may have used one too. Put on one zero, their energies agreed within 0.13 meV per atom in nine of ten, but about one magnetic run in fifty ended in another state."}, "notes": ["A learned potential took the relaxation's first steps, and DFT finished it. No distortion of lower symmetry was looked for, except any that an order of spins or orbitals brings, so the crystal may be unstable against one.", "The hull is built from a list of measured and predicted phases of these elements, in the same method. Most of those were relaxed by a learned potential and then loosely by DFT, which in a few left the potential's cell as it was.", "In our tests the cohesive energies of 22 transition metals missed by 0.4 eV per atom on average, and a compound carries its elements' errors in proportion.", "The states at the Fermi level are averaged over about 0.1 eV.", "Our list of phases has no other structure of this formula, so none was compared.", "r²SCAN can choose the wrong magnetic order in a metal."], "structure": {"cell": {"a": 6.739, "c": 5.337}, "sites": [["Gd", "2a", 0, 0, 0], ["Mo", "4d", 0, 0.5, 0.25], ["Al", "8h", 0.3058, 0.3058, 0]], "relaxed_in": "r²SCAN", "before_relaxation": {"source": "a calculated one from the Open Quantum Materials Database", "space_group": "I4/mmm", "cell": {"a": 6.755, "c": 5.37}, "sites": [["Gd", "2a", 0, 0, 0], ["Mo", "4d", 0, 0.5, 0.25], ["Al", "8h", 0.3055, 0.3055, 0]]}}, "values": {"formation_energy_eV_per_atom": -0.398, "energy_above_hull_meV_per_atom": 27, "cohesive_energy_eV_per_atom": 4.63, "band_gap_eV": 0.0, "states_at_fermi_level_per_eV_per_atom": 0.49, "unenhanced_sommerfeld_coefficient_mJ_per_K2_per_mol_of_atoms": 1.15, "density_g_per_cm3": 6.26, "volume_Å3_per_atom": 17.32, "magnetic_order": "ferromagnetic", "kind_of_order_is_decided_in_this_method": true, "net_moment_μB_per_formula_unit": 7.06, "dimensions_of_bonding": 3, "is_polar": false, "nearest_neighbours_Å": {"Al–Al": 2.62, "Mo–Mo": 2.67, "Gd–Al": 2.91}, "neighbours": {"Gd": "12 Al (4 at 2.91 and 8 at 3.25 Å)", "Mo": "2 Mo at 2.67 Å and 8 Al at 2.78 Å", "Al": "4 Al (2 at 2.62 and 2 at 2.87 Å), 4 Mo at 2.78 Å and 3 Gd (1 at 2.91 and 2 at 3.25 Å)"}, "shortest_distances_of_other_pairs_Å": {"Gd–Mo": 3.62}, "lowest_mixture_of_other_formulas": [{"formula": "GdAl2", "space_group": "Fd-3m", "share_of_atoms": 0.429, "formation_energy_eV_per_atom": -0.568, "structure_is_from": "the Materials Project"}, {"formula": "Mo3Al8", "space_group": "C2/m", "share_of_atoms": 0.299, "formation_energy_eV_per_atom": -0.372, "structure_is_from": "the Materials Project"}, {"formula": "Mo3Al", "space_group": "Pm-3n", "share_of_atoms": 0.272, "formation_energy_eV_per_atom": -0.257, "structure_is_from": "the Materials Project"}], "energy_above_that_mixture_meV_per_atom": 27}, "notes_on_the_results": {"notes": ["The formation energy is relative to ferromagnetic hcp Gd, bcc Mo and fcc Al.", "The relaxed crystal is itself among the listed phases, one built by analogy."]}, "run_times": {"relaxation_and_ground_state": ["r²SCAN single point, 5 runs (spin-polarised): from 8 s (7 atoms, 96 k-points) to 18 s (7 atoms, 9×9×9 k-mesh) on 4 vCPUs (AMD EPYC), summing to 65 s.", "r²SCAN single point, 6 runs (spin-polarised): from 7 s (14 atoms, 180 k-points, light settings) to 18 s (28 atoms, 96 k-points, light settings) on 16 vCPUs (AMD EPYC), summing to 72 s.", "r²SCAN relaxation (7 atoms, 7×7×7 k-mesh, spin-polarised, 5 steps): 8 s on 16 vCPUs (AMD EPYC).", "r²SCAN single point with band energies (7 atoms, 9×9×9 k-mesh, bands at 163 k-points, spin-polarised): 9 s on 16 vCPUs (AMD EPYC).", "Together these used 28 vCPU-minutes."]}}